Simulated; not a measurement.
{"formula": "NaGaTeS", "space_group": "I2_12_12_1", "property": "relaxed structure and formation energy", "method": {"name": "r²SCAN+rVV10", "program": "dft"}, "notes": ["A learned potential took the relaxation's first steps, and DFT finished it. No distortion of lower symmetry was looked for, except any that an order of spins or orbitals brings, so the crystal may be unstable against one.", "The values with spin–orbit coupling rest on a further run, with no atom moved. All the others leave it out.", "The hull is built from a list of measured and predicted phases of these elements, in the same method. Most of those were relaxed by a learned potential and then loosely by DFT, which in a few left the potential's cell as it was.", "The formation energy is relative to bcc Na, α-Ga, trigonal Te and orthorhombic S₈.", "Our list of phases has no other structure of this formula, so none was compared.", "The gap in r²SCAN+rVV10 is typically 20 to 30% too narrow, by our tests."], "values": {"formation_energy_eV_per_atom": -0.889, "energy_above_hull_meV_per_atom": 28, "cohesive_energy_eV_per_atom": 3.33, "band_gap_eV": 2.6, "gap_is_direct": true, "least_direct_gap_eV": 2.6, "density_g_per_cm3": 3.93, "volume_Å3_per_atom": 26.68, "magnetic_order": "none", "formation_energy_with_spin_orbit_eV_per_atom": -0.885, "band_gap_with_spin_orbit_eV": 2.52, "least_direct_gap_with_spin_orbit_eV": 2.52, "dimensions_of_bonding": 3, "is_polar": false, "nearest_neighbours_Å": {"Ga–S": 2.29, "Ga–Te": 2.6, "Na–S": 2.79}, "neighbours": {"Na": "2 S at 2.79 Å (159° apart), 4 Te (2 at 3.11 and 2 at 3.69 Å) and 2 Na at 3.39 Å [NaS₂Te₄ octahedron, uneven bonds, angles 73 to 105°]", "Ga": "2 S at 2.29 Å (123° apart) and 2 Te at 2.60 Å [GaS₂Te₂ tetrahedron, angles 101 to 123°]", "Te": "2 Ga at 2.60 Å (113° apart) and 4 Na (2 at 3.11 and 2 at 3.69 Å)", "S": "2 Ga at 2.29 Å (116° apart) and 2 Na at 2.79 Å"}, "shortest_distances_of_other_pairs_Å": {"Na–Ga": 3.79, "Ga–Ga": 3.9}, "lowest_mixture_of_other_formulas": [{"formula": "NaGaS2", "space_group": "I-42d", "share_of_atoms": 0.5, "formation_energy_eV_per_atom": -1.128, "structure_is_by_analogy": true}, {"formula": "NaGaTe2", "space_group": "I4/mcm", "share_of_atoms": 0.5, "formation_energy_eV_per_atom": -0.706, "structure_is_from": "the Materials Project"}], "energy_above_that_mixture_meV_per_atom": 28}, "structure": {"cell": {"a": 6.459, "b": 6.862, "c": 9.633}, "sites": [["Na", "4c", 0, 0.25, 0.054], ["Ga", "4c", 0, 0.25, 0.6133], ["Te", "4a", 0.7234, 0, 0.25], ["S", "4b", 0.25, 0.9265, 0]], "relaxed_in": "r²SCAN+rVV10", "before_relaxation": {"source": "a calculated one from the Open Quantum Materials Database", "space_group": "I2_12_12_1", "cell": {"a": 6.474, "b": 6.856, "c": 10.186}, "sites": [["Na", "4c", 0, 0.25, 0.0743], ["Ga", "4c", 0, 0.25, 0.6128], ["Te", "4a", 0.7195, 0, 0.25], ["S", "4b", 0.25, 0.9266, 0]]}}, "notes_on_the_results": {"notes": ["Through its 4 Te and 2 S, Na shares faces with 2 Na, edges with 3 Ga, and corners with 8 Na (Na–Te–Na 110 to 164°) and 6 Ga. Through its 2 Te and 2 S, Ga shares edges with 3 Na, and corners with 6 Na and 4 Ga (Ga–S/Te–Ga 113 to 116°).", "No moments survive from a start with parallel spins.", "The band gap is direct, at Γ."], "on_the_method": {"known_error": "On compounds with a large volume per atom in our tests, it missed measured formation enthalpies by 0.06 eV per atom and volumes by 1.7% on average. Its competing phases and elements may have used any of our builds. Put on one zero, their energies agreed within 0.13 meV per atom in nine of ten, but about one magnetic run in fifty ended in another state."}}, "run_times": {"relaxation_and_ground_state": ["The learned potential PET-MAD, first guess at the structure, which DFT may not use (8 atoms): 18 s on 4 vCPUs (Intel Xeon).", "r²SCAN+rVV10 single point, 3 runs (8 atoms): from 7 s (3×3×3 k-mesh) to 16 s (192 k-points) on 4 vCPUs (Intel Xeon), summing to 39 s.", "r²SCAN+rVV10 relaxation (8 atoms, 48 k-points, 7 steps): 22 s on 4 vCPUs (Intel Xeon).", "r²SCAN+rVV10 single point with band energies, 2 runs (8 atoms, 48 k-points): 9 s (bands at 4 k-points) and 24 s (bands at 70 k-points) on 4 vCPUs (Intel Xeon).", "r²SCAN+rVV10+SOC single point with band energies (8 atoms, 3×3×3 k-mesh, bands at 9 k-points): 9 s on 16 vCPUs (Intel Xeon).", "Together these used 9.9 vCPU-minutes."]}}